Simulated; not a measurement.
{"formula": "CaPtV2O8", "space_group": "P-3m1", "property": "band gap under pressure", "method": {"name": "r²SCAN, from cells of slightly less and more volume with the shape and atoms relaxed, at 0 K", "program": "dft", "known_error": "In our tests of r²SCAN on nine mostly stiff crystals without moments, the gap's dE/d ln V was on average 1.0 eV from the measured one and its dE/dP 7 meV per GPa, though a soft crystal's error per GPa can be many times that."}, "notes": ["The slopes leave out spin–orbit coupling, which can change them.", "The remaining notes are on the crystal's structure and ground state.", "In our tests on thirteen oxides of pentavalent V, the gap in r²SCAN was from 13% narrower than the measured one to 30% wider, and more often wider."], "caution": "Some of these results are doubtful; see the notes after them.", "values": {"gap_slope_with_pressure_meV_per_GPa": 9.3, "gap_slope_with_log_volume_eV": -0.85, "least_direct_gap_slope_with_log_volume_eV": -0.79, "hydrostatic_bulk_modulus_GPa": 91.4}, "structure": {"cell": {"a": 5.512, "c": 6.39}, "sites": [["Ca", "1a", 0, 0, 0], ["Pt", "1b", 0, 0, 0.5], ["V", "2d", "1/3", "2/3", 0.2293], ["O", "2d", "1/3", "2/3", 0.9758], ["O", "6i", 0.1576, 0.8424, 0.3009]], "relaxed_in": "r²SCAN", "starting_structure": "a calculated one from the Alexandria database"}, "ground_state": {"method": "r²SCAN", "program": "dft", "energy_above_hull_meV_per_atom": 82, "band_gap_eV": 2.15, "band_gap_with_spin_orbit_eV": 2.12, "magnetic_order": "none"}, "notes_on_the_results": {"notes": ["With 2% less and more volume (steps of 0.02 in ln V), and the shape and atoms relaxed, the pressure changes by +1.92 and −1.74 GPa, which is a bulk modulus of 91.4 GPa. Each 1% of volume changes a by 0.23% and c by 0.53%.", "The r²SCAN gap changes by +16 meV when squeezed and by −18 meV when stretched, so dE/d ln V is −0.85 eV and dE/dP is 9.3 meV per GPa.", "The least direct gap changes by +15 meV when squeezed and by −17 meV when stretched, so its dE/d ln V is −0.79 eV and its dE/dP is 8.6 meV per GPa.", "A slope of under 1 eV in the volume is within the method's error, so even its sign is unsure."]}, "run_times": {"this_property": ["r²SCAN relaxation in a fixed cell, 5 runs (12 atoms, 288 k-points): from 5 s (1 step) to 13 s (5 steps) on 16 vCPUs, summing to 48 s.", "r²SCAN single point with band energies, 3 runs (12 atoms, bands at 47 k-points): from 14 s (72 k-points) to 14 s (4×4×4 k-mesh) on 4 vCPUs (Intel Xeon), summing to 42 s.", "Together these used 16 vCPU-minutes."]}}